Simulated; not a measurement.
{"formula": "ScZrAl2", "space_group": "Pmmm", "property": "optical response and colour of a metal", "method": {"name": "r²SCAN", "program": "dft", "known_error": "In our tests on 21 metals, its reflectance near 633 nm missed the measured one by 4 percentage points in the median, but by 19 to 28 in copper, TiN and AuAl₂, and in an earlier test by 38 in VN."}, "notes": ["The spectrum is that of independent particles, without local fields or spin–orbit coupling. The free electrons' damping isn't calculated, but taken as 0.1 eV. The transitions between bands are smeared by 0.1 eV, and their lifetimes, which would smooth peaks and dips, are left out.", "A reflectance is a flat surface's at normal incidence, and the colour is that of its mirror reflection in daylight. They and ε are means over polarisations. The film is free-standing and has that mean ε, and the sunlight is AM1.5G. The sphere is far smaller than the wavelength, and a value for a range is a mean over photon energy.", "These are the figures of the magnetic order that is given, and can change much with that order. The plasma energy and colour can be far off if the moments are false.", "The lowest plasmon is taken as the first energy at which ε₁ rises through zero with an ε₂ under 2, or under 5 if that zero is sharp. The strongest peak of energy loss can lie far higher. Over 8 eV ε₁ often grazes zero, so the plasmon can be many eV wide, and another zero could have counted. Its energy hasn't been tested against measurement."], "caution": "The crystal's structure or ground state is in some doubt; see the notes after the results.", "values": {"unscreened_plasma_energy_of_free_electrons_eV": 3.63, "polarisation_of_plasmon_and_onset": "none, as they are those of the mean ε", "lowest_plasmon_eV": 15.26, "interband_onset_eV": null, "reflectance_percent": {"450 nm": 48, "550 nm": 51, "633 nm": 52, "650 nm": 52}, "permittivity_at_633_nm": {"ε1": 1.2, "ε2": 19}, "interband_ε2": {"0.5 eV": 53, "0.75 eV": 46, "1 eV": 26, "1.25 eV": 22, "1.5 eV": 20, "2 eV": 19, "3 eV": 14, "5 eV": 9.0}, "colour_CIELAB": {"L*": 77, "a*": 0, "b*": 3, "C*": 3}, "sunlight_absorbed_by_an_opaque_piece_percent": 44, "daylight_through_a_10_nm_film_percent": 26, "width_of_hyperbolic_range_eV": 0.0, "absorption_of_a_small_sphere_in_water_um2_per_um3": {"400 to 700 nm": 16, "700 to 1350 nm": 6.3}, "mean_interband_ε2_from_800_to_2500_nm": 32}, "structure": {"cell": {"a": 3.039, "b": 4.16, "c": 6.102}, "sites": [["Sc", "1a", 0, 0, 0], ["Zr", "1c", 0, 0, 0.5], ["Al", "2t", 0.5, 0.5, 0.2517]], "relaxed_in": "r²SCAN", "starting_structure": "a calculated one from the Alexandria database"}, "ground_state": {"method": "r²SCAN", "program": "dft", "energy_above_hull_meV_per_atom": 43, "magnetic_order": "antiferromagnetic", "kind_of_order_is_decided_in_this_method": false}, "notes_on_the_results": {"notes": ["The mean ε₁ first rises through zero at 1.45 eV, but with an ε₂ of 21 that is too damped to count as a plasmon. The lowest zero that is sharp, or has little loss, is the plasmon at 15.26 eV.", "The mean ε₂ of the transitions between bands is already over 1 at 0.3 eV, the lowest energy that is looked at, so no onset is given. A clear window, in which it stays under 1 just above the plasmon, is looked for only where the plasmon lies under 5 eV.", "At 633 nm, by axis, ε is −0.49 + 19i along a, 0.65 + 20i along b and 3.3 + 18i along c. Depending on the polarisation, it reflects 53% along a, 53% along b and 50% along c, a contrast of 4 points by the unrounded values.", "The absorption of a small sphere of it in water has no strong, clear peak between 0.5 and 5 eV, but rises to 53 μm² per μm³ by 5 eV. The sphere's plasmon needs ε₁ near −3.5 and a small ε₂.", "From 4.27 eV to 6.32 eV, ε₁ is negative for one polarisation and positive for another, and that is the widest of several such stretches. But to count as hyperbolic it has to be larger in size than ε₂ in both, and no such range is 0.05 eV wide. Within that stretch it comes nearest at 5.72 eV, where ε is −3.3 + 9.2i along a, 1.3 + 8.1i along b and −3.1 + 8.5i along c.", "The remaining notes are on the crystal's structure and ground state.", "The magnetic order is undecided, since the lowest states are too close to rank with confidence. DFT often gives a metal weak moments that the real one lacks, so this one's may not be real."]}, "run_times": {"this_property": ["r²SCAN single point with independent-particle optics (8 atoms, 1,344 k-points, 336-point k-mesh for the optics, 96 bands, k·p interpolation between the k-points, spin-polarised): 57 s on 16 vCPUs (AMD EPYC)."]}}